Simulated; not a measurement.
{"formula": "Ba2Ca6Pt", "space_group": "Fm-3m", "property": "magnetic moments under pressure", "method": {"name": "r²SCAN, from cells of slightly less and more volume with the shape and atoms relaxed, at 0 K", "program": "dft", "known_error": "In our tests of r²SCAN on three strongly magnetic metals, the net moment's fall with pressure was within 12% of the measured one in two of them, but three times too small in YFe₂, and in 29 crystals whose d ln m/d ln V was 1 or more, another meta-GGA found no magnetic order in half, and typically differed by a factor of two in the rest."}, "notes": ["The values leave out spin–orbit coupling."], "caution": "Some of these results are doubtful; see the notes after them.", "values": {"log_moment_slope_with_log_volume": 5.48, "hydrostatic_bulk_modulus_GPa": 15.2}, "structure": {"cell": {"a": 11.628}, "sites": [["Ba", "8c", 0.25, 0.25, 0.25], ["Ca", "24e", 0.2438, 0, 0], ["Pt", "4a", 0, 0, 0]], "relaxed_in": "r²SCAN", "starting_structure": "a calculated one from the Alexandria database"}, "ground_state": {"method": "r²SCAN", "program": "dft", "energy_above_hull_meV_per_atom": 15, "magnetic_order": "ferromagnetic"}, "notes_on_the_results": {"notes": ["With 2% less and more volume (steps of 0.02 in ln V), and the shape and atoms relaxed, in the same magnetic order, the pressure changes by +0.31 and −0.29 GPa, which is a bulk modulus of 15.2 GPa.", "The integral of the spin density's size, which is 0.15 μB per atom, changes by −13.19% when squeezed and by +8.72% when stretched, so d ln m/d ln V is 5.48. The net moment changes by −0.076 and +0.037 μB per formula unit.", "Its elastic constants didn't settle whether the structure is mechanically stable, and these results are for it with its symmetry kept.", "The remaining notes are on the crystal's structure and ground state.", "DFT often gives a metal weak moments that the real one lacks, so this one's may not be real."]}, "run_times": {"this_property": ["r²SCAN relaxation in a fixed cell, 3 runs (9 atoms, 6×6×6 k-mesh, spin-polarised, 3 steps): 26 to 29 s each on 16 vCPUs (AMD EPYC), summing to 82 s."]}}